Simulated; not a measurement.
{"formula": "LiTaO3", "space_group": "R3c", "property": "a dopant's or impurity's charge states, levels and formation energy", "of": {"defect": "Sn on Ta's site"}, "series": ["Guests on Ta's site in LiTaO3 (R3c)", "Sn on Ta's site in different crystals"], "results": {"r²SCAN": {"method": {"name": "r²SCAN supercell at one k-point, searched from several starting structures in PBEsol, corrected for its size, and set against HSE06's band edges, with the energies of the states that are stable or nearly so from a larger supercell of 190 atoms", "program": "VASP 6.6.1 for the supercells and the alignment of the band edges, and our DFT code for the host's permittivities, gap in HSE06 and competing phases, with our own scripts for the search, the relaxations and the size correction", "known_error": "As it's run here, 23 levels of single acceptors were 0.20 eV from measured ones on average, or 48% of their mean depth, and mostly too deep. It gave no value for 1 more, which may be the harder ones. The tests of the method as it's run here weren't blind: the calculation, and our rules for which values count, were refined after results on those cases had been seen, though nothing was fitted to them. With earlier builds and no larger supercell, a blind test missed our pass mark on 15 acceptors, whose depths were 0.20 eV from measured ones on average (75% of the mean depth), and mostly too large. Localised holes have come out as much as 0.8 eV too deep, which for Zn in Ga₂O₃ was 108% of the measured depth. Formation energies were checked only for 8 interstitial 3d metals in Si, and were 0.43 eV (16%) from measured ones on average, and mostly too low.", "formation_energies": "They are VASP's, all raised by 0.03 eV, which is our DFT code's difference from it on single points at a charge of −1, each with its own elements. That is because VASP's PAW files here are lighter."}, "values": {"host_band_gap_in_HSE06_eV": 5.44, "stable_charges": [1, 0, -1], "further_charges_may_be_stable": true, "transition_levels": [{"charges": "+1/0", "above_valence_band_eV": null, "below_conduction_band_eV": null}, {"charges": "0/-1", "rests_on": "the carrier's orbital in the distorted cell without it, which avoids self-interaction", "above_valence_band_eV": 1.2, "below_conduction_band_eV": 4.24, "kind": "hole localised at the defect"}], "formation_energy_with_fermi_level_at_valence_band_top_eV": {"+1": 1.07, "0": 1.86, "-1": 3.06}, "formation_energy_with_fermi_level_in_mid_gap_eV": 0.34, "growth_for_these_energies": {"favours_the_defect": "most", "chemical_potentials_from_elements_at_0_K_eV": {"Sn": -3.41, "Ta": -8.51}, "in_equilibrium_with": ["O₂ gas at 1000 K and 1 bar", "solid SnO₂ from the Materials Project", "solid Li₃TaO₄ from the Materials Project"]}, "unpaired_electrons": {"+1": 0, "0": 1, "-1": 0}, "capture_of_a_carrier": {"charge_before": 0, "captures": "electron", "zero_phonon_line_eV": 4.24, "relaxation_energy_eV": 1.38, "mean_phonon_energy_meV": 54, "huang_rhys_factor": 25.5, "classical_barrier_to_nonradiative_capture_eV": 1.47, "emission_peak_if_radiative_eV": 2.85, "emission_width_at_300_K_eV": 0.73}}, "bader_charges": {"method": "Bader's partition of r²SCAN's density in our DFT code, on VASP's structures and spins, in units of e. They are usually much smaller than formal charges.", "by_the_cell's_charge": {"+3": {"guest": 2.58, "atom_that_it_replaces": 3.05, "nearest_neighbours": [{"element": "O", "count": 5, "mean_charge": -1.18, "in_the_perfect_crystal": -1.32}]}, "+1": {"guest": 2.61, "atom_that_it_replaces": 3.05, "nearest_neighbours": [{"element": "O", "count": 6, "mean_charge": -1.22, "in_the_perfect_crystal": -1.32}]}, "−1": {"guest": 2.63, "atom_that_it_replaces": 3.05, "nearest_neighbours": [{"element": "O", "count": 6, "mean_charge": -1.34, "in_the_perfect_crystal": -1.32}]}}}, "second_code": {"method": "Our DFT code repeated the stable states in r²SCAN as single points on VASP's structures and spins, with its own PAW files and its own energies of the elements. It then searched each for a lower electronic state, with the spin free and the atoms held. The structures, the band edges, any change in a larger supercell and any hydrogen-like estimate are taken from the first calculation, so those aren't checked. For a localised carrier only the closed shell at its structure was repeated, since its energy is taken from that.", "levels_above_valence_band": {"(0/−1)": {"VASP_eV": 1.2, "dft_eV": 1.2, "difference_as_percent_of_the_gap": 0.1}}, "formation_energy_from_the_elements_in_mid_gap": {"VASP_eV": 5.41, "dft_eV": 5.43, "difference_as_percent": 0.5}, "search_by_charge": {"+3": "It found no state more than 0.05 eV lower.", "+1": "It found no state more than 0.05 eV lower.", "−1": "It found no state more than 0.05 eV lower."}}}, "HSE06": {"method": {"name": "HSE06 supercell at one k-point, with the atoms relaxed from where r²SCAN left them after a search in PBEsol, and corrected for its size, with r²SCAN's changes of energy in a larger supercell of 190 atoms", "program": "Our DFT code, after the semilocal runs in VASP 6.6.1, with our own scripts for the search, the relaxations and the size correction", "known_error": "As it's run here, 22 levels of single acceptors were 0.12 eV from measured ones on average, or 29% of their mean depth. It gave no value for 2 more, which may be the harder ones. The tests of the method as it's run here weren't blind: the calculation, and our rules for which values count, were refined after results on those cases had been seen, though nothing was fitted to them. It usually binds a localised hole less deeply than the study in r²SCAN does."}, "values": {"host_band_gap_eV": 5.43, "stable_charges": [3, 1, -1], "transition_levels": [{"charges": "+3/+1", "above_valence_band_eV": 1.01, "below_conduction_band_eV": 4.42}, {"charges": "+1/-1", "above_valence_band_eV": 1.11, "below_conduction_band_eV": 4.32}], "further_charges_may_be_stable": true}}, "DD-RSH-CAM": {"method": {"name": "DD-RSH-CAM supercell at one k-point, with the atoms relaxed from where r²SCAN left them after a search in PBEsol, and corrected for its size, with r²SCAN's changes of energy in a larger supercell of 190 atoms", "program": "Our DFT code, after the semilocal runs in VASP 6.6.1, with our own scripts for the search, the relaxations and the size correction", "known_error": "As it's run here, 20 levels of single acceptors were 0.53 eV from measured ones on average, or 122% of their mean depth, and mostly too deep. We count that as a miss. It gave no value for 4 more, which may be the harder ones. The tests of the method as it's run here weren't blind: the calculation, and our rules for which values count, were refined after results on those cases had been seen, though nothing was fitted to them. Localised holes have come out over 1 eV too deep, which for Li in MgO is over 150% of the measured depth."}, "values": {"host_band_gap_eV": 6.54, "stable_charges": [3, 0, -1], "further_charges_may_be_stable": true, "transition_levels": [{"charges": "+3/0", "above_valence_band_eV": 1.87, "below_conduction_band_eV": 4.67}, {"charges": "0/-1", "below_conduction_band_eV": 4.62}], "capture_of_a_carrier": {"charge_before": 0, "captures": "electron", "zero_phonon_line_eV": 4.62, "relaxation_energy_eV": 1.69, "mean_phonon_energy_meV": 54, "huang_rhys_factor": 31.1, "classical_barrier_to_nonradiative_capture_eV": 1.27, "emission_peak_if_radiative_eV": 2.93, "emission_width_at_300_K_eV": 0.81}}}}, "formation_energy_from_the_elements_in_mid_gap": {"about": "The guest comes from its element at 0 K, and any atom that it replaces returns to its own, so no compound limits their chemical potentials. The Fermi level is in the middle of HSE06's gap, and each method has its own lowest charge there. The elements have r²SCAN's structures and magnetic orders in each method, but for weak moments and moves worth under 0.05 eV, and any change that r²SCAN found in a larger supercell is added in each. Unless it's noted otherwise, the r²SCAN and rev-vdW-DF2 values are VASP's, shifted by our DFT code's difference from it on single points in r²SCAN. The HSE06 value comes from the same code and supercells as its levels, with no dispersion forces. The rev-vdW-DF2 value comes from single points in VASP on r²SCAN's structures and spins, at each charge within 0.5 eV of the lowest in r²SCAN. HSE06's and rev-vdW-DF2's formation energies haven't been checked against measurements. HSE06's value rests on elemental Ta, and a hybrid is poorly suited to a metal with partly filled d bands.", "r²SCAN": {"program": "VASP, shifted towards our DFT code", "charge": -1, "energy_eV": 5.43}, "HSE06": {"program": "our DFT code", "charge": -1, "energy_eV": 5.57, "by_charge_with_fermi_level_at_valence_band_top_eV": {"+3": 4.05, "+1": 6.07, "−1": 8.29}}, "rev-vdW-DF2": {"program": "VASP, shifted towards our DFT code", "charge": -1, "energy_eV": 5.29}, "agreement": {"on_the_sign": "they agree", "spread_eV": 0.28, "spread_as_percent_of_the_mean_size": 5}}, "explaining_quantities": {"about": "These are for the first supercell, and the charges that came out stable, except those whose energy is only an estimate. Each functional relaxes from the last one's structure, and stops once it's predicted to gain under 8 meV more (16 in r²SCAN, after its first step), so distances may be a few hundredths of an Å off its own minimum, or still the last one's. One k-point can split bonds that should be equal, by as much as 6% for a soft centre in a narrow gap, and so a splitting of that size doesn't show a real distortion. A guest's move off its site may be false too. Orbitals are Kohn–Sham ones at the supercell's one k-point, which misses the band edges, and count from that functional's own valence-band top with no correction for the cell's charge, so they aren't transition levels. The nearest atoms needn't all be bonded.", "host_band_edges_on_r²SCAN's_structure_with_the_mean_potentials_aligned": {"r²SCAN": {"valence_band_top_eV": 0.0, "conduction_band_bottom_eV": 4.33}, "HSE06": {"valence_band_top_eV": -0.72, "conduction_band_bottom_eV": 4.71}}, "host_static_permittivity_in_r²SCAN_principal_values": [34.2, 39.5, 39.5], "r²SCAN": {"moments_and_shares": "within VASP's atomic spheres", "nearest_atoms_of_the_replaced_atom_Å": {"O": [2.06, 2.07, 2.07]}, "by_charge": {"+3": {"is_settled": false, "nearest_atoms_Å": {"O": [1.94, 1.97, 2.03, 2.1, 2.64]}, "guest_off_its_site_Å": 0.31, "largest_move_of_a_host_atom_Å": 1.55, "the_cell's_moment_μB": 0, "highest_filled_orbital": {"eV": 0.03, "percent_on_the_guest": 0}, "lowest_empty_orbital": {"eV": 3.46, "percent_on_the_guest": 2}}, "+1": {"nearest_atoms_Å": {"O": [2.0, 2.05, 2.05, 2.1, 2.25]}, "guest_off_its_site_Å": 0.12, "largest_move_of_a_host_atom_Å": 0.87, "the_cell's_moment_μB": 0, "highest_filled_orbital": {"eV": 0.13, "percent_on_the_guest": 0}, "lowest_empty_orbital": {"eV": 3.75, "percent_on_the_guest": 6}}, "0": {"nearest_atoms_Å": {"O": [2.0, 2.01, 2.04, 2.07, 2.07, 2.09]}, "guest_off_its_site_Å": 0.12, "largest_move_of_a_host_atom_Å": 0.21, "percent_of_the_trapped_carrier_on_the_guest": 1}, "-1": {"nearest_atoms_Å": {"O": [2.01, 2.01, 2.02, 2.09, 2.09, 2.09]}, "guest_off_its_site_Å": 0.03, "largest_move_of_a_host_atom_Å": 0.09, "the_cell's_moment_μB": 0, "highest_filled_orbital": {"eV": 0.01, "percent_on_the_guest": 0}, "lowest_empty_orbital": {"eV": 4.42, "percent_on_the_guest": 0}}}}, "HSE06": {"moments_and_shares": "Hirshfeld's and Voronoi's, in our DFT code", "nearest_atoms_of_the_replaced_atom_Å": {"O": [1.91, 1.91, 1.91, 2.06, 2.06, 2.07]}, "by_charge": {"+3": {"nearest_atoms_Å": {"O": [1.96, 1.98, 2.02, 2.11, 2.65]}, "guest_off_its_site_Å": 0.31, "largest_move_of_a_host_atom_Å": 1.59, "the_cell's_moment_μB": 0, "highest_filled_orbital": {"eV": 0.06, "percent_on_the_guest": 0}, "lowest_empty_orbital": {"eV": 5.19, "percent_on_the_guest": 7}}, "+1": {"nearest_atoms_Å": {"O": [2.05, 2.05, 2.1, 2.26]}, "guest_off_its_site_Å": 0.13, "largest_move_of_a_host_atom_Å": 0.88, "the_cell's_moment_μB": 0, "highest_filled_orbital": {"eV": 0.09, "percent_on_the_guest": 0}, "lowest_empty_orbital": {"eV": 5.25, "percent_on_the_guest": 5}}, "-1": {"nearest_atoms_Å": {"O": [2.01, 2.01, 2.01, 2.08, 2.08, 2.08]}, "guest_off_its_site_Å": 0.04, "largest_move_of_a_host_atom_Å": 0.09, "the_cell's_moment_μB": 0, "highest_filled_orbital": {"eV": 0.0, "percent_on_the_guest": 0}, "lowest_empty_orbital": {"eV": 5.58, "percent_on_the_guest": 0}}}}, "DD-RSH-CAM": {"moments_and_shares": "Hirshfeld's and Voronoi's, in our DFT code", "nearest_atoms_of_the_replaced_atom_Å": {"O": [1.9, 1.9, 1.91, 2.06, 2.06, 2.06]}, "by_charge": {"+3": {"nearest_atoms_Å": {"O": [1.91, 1.96, 1.97, 2.01, 2.1, 2.66]}, "guest_off_its_site_Å": 0.31, "largest_move_of_a_host_atom_Å": 1.62, "the_cell's_moment_μB": 0, "highest_filled_orbital": {"eV": 0.05, "percent_on_the_guest": 0}, "lowest_empty_orbital": {"eV": 6.44, "percent_on_the_guest": 7}}, "0": {"nearest_atoms_Å": {"O": [2.01, 2.05, 2.05, 2.13]}, "guest_off_its_site_Å": 0.17, "largest_move_of_a_host_atom_Å": 0.21, "the_cell's_moment_μB": 1, "moment_on_the_guest_μB": 0.01, "highest_filled_orbital": {"eV": -0.01, "percent_on_the_guest": 0}, "lowest_empty_orbital": {"eV": 4.09, "percent_on_the_guest": 1}}, "-1": {"nearest_atoms_Å": {"O": [2.0, 2.0, 2.01, 2.07, 2.07, 2.07]}, "guest_off_its_site_Å": 0.05, "largest_move_of_a_host_atom_Å": 0.09, "the_cell's_moment_μB": 0, "highest_filled_orbital": {"eV": 0.0, "percent_on_the_guest": 0}, "lowest_empty_orbital": {"eV": 6.7, "percent_on_the_guest": 0}}}}}, "structure": {"host": {"relaxed_in": "r²SCAN", "relaxed_by": "our DFT code", "cell": {"a": 5.137, "c": 13.801}, "sites": [["Li", "6a", 0, 0, 0], ["Ta", "6a", 0, 0, 0.2171], ["O", "18b", 0.0471, 0.3436, 0.286]], "starting_structure": "a measured one from the Crystallography Open Database"}, "defect_in_r²SCAN": {"supercell_vectors_Å": [[5.137, -8.898, 0.0], [-5.137, -8.898, 0.0], [-5.137, -2.966, -9.201]], "the_16_nearest_atoms_from_the_guest_by_charge_Å": {"+3, not settled": [["O", -0.57, 1.51, 1.06], ["O", -0.81, -1.52, 0.97], ["O", -1.32, -0.12, -1.48], ["O", 1.18, 1.02, -1.3], ["O", 1.83, -0.73, 0.73], ["O", 1.78, -1.94, -0.11], ["Li", -2.31, -1.7, -0.68], ["Li", 0.43, 2.83, -0.75], ["Li", 0.24, -0.08, -3.17], ["Li", -2.38, 1.37, 1.73], ["O", -3.23, -0.32, 1.02], ["O", -1.55, 2.75, -1.31], ["Li", 0.13, -3.09, 1.65], ["Ta", -2.33, 1.27, -2.38], ["O", 1.79, 2.99, 0.93], ["Ta", 0.24, 2.79, 2.29]], "+1": [["O", 1.69, -0.07, 1.05], ["O", -1.05, -1.45, 0.88], ["O", 0.73, -1.35, -1.36], ["O", -1.57, 0.29, -1.29], ["O", 0.9, 1.45, -1.23], ["O", -1.01, 1.2, 1.61], ["Li", -0.07, 0.14, -2.91], ["Li", -2.56, -1.37, -0.81], ["Li", 2.6, -1.38, -0.64], ["O", -1.53, 0.38, 2.77], ["Li", 0.0, 3.19, -0.82], ["Li", 0.05, -2.88, 1.63], ["Li", 2.55, 1.59, 1.63], ["O", 1.97, -2.82, 0.99], ["O", -3.52, -0.13, 0.95], ["Li", -2.88, 1.6, 1.56]], "0": [["O", -0.71, 1.52, 1.09], ["O", 1.68, -0.25, 1.08], ["O", 0.87, 1.32, -1.3], ["O", -1.65, 0.07, -1.24], ["O", 0.65, -1.49, -1.28], ["O", -0.92, -1.48, 1.14], ["Li", -0.05, -0.06, -2.91], ["Li", 2.53, -1.53, -0.56], ["Li", -0.05, 2.96, -0.58], ["Li", -2.69, -1.54, -0.78], ["Li", 2.53, 1.43, 1.71], ["Li", -2.58, 1.42, 1.68], ["Li", 0.03, -3.12, 1.74], ["O", 1.54, 3.1, 1.07], ["Ta", 2.53, 1.43, -2.2], ["O", -3.51, -0.28, 1.05]], "-1": [["O", -0.7, 1.59, 1.02], ["O", 1.73, -0.2, 1.02], ["O", -1.04, -1.41, 1.0], ["O", -1.6, 0.13, -1.34], ["O", 0.92, 1.32, -1.33], ["O", 0.68, -1.46, -1.33], ["Li", -0.01, 0.01, -2.92], ["Li", -2.53, -1.5, -0.65], ["Li", 2.57, -1.47, -0.63], ["Li", -0.01, 2.96, -0.65], ["Li", -0.01, -2.96, 1.6], ["Li", 2.57, 1.48, 1.62], ["Li", -2.56, 1.49, 1.63], ["O", 1.57, 3.11, 0.99], ["O", 1.91, -2.92, 0.99], ["O", -3.49, -0.19, 1.0]]}}}, "notes": {"on all the methods": ["Charges from +3 to −3 were calculated, in a supercell of 80 atoms whose images lie 10.3 Å apart. There, at one mean-value k-point, away from Γ, VASP relaxed 109 defect structures with PBEsol, and then, with r²SCAN, the best at each charge that the defect held. A relaxation stops, often at its first step in the second functional, once it is predicted to gain under 4 meV more in the first or 8 meV in the second (16 after its first step), and that gain is counted. One that runs out of steps may have up to 50 meV left. The size correction (after Kumagai and Oba) uses a static permittivity of 34 to 39 by axis. Of the structures in PBEsol, 28 began from random distortions, at charges of +3, +2 and −1, and 22 of these came to no usable end. Where PBEsol left other forms near the best there, the lowest few were relaxed in r²SCAN too. Next, three in PBEsol began from the best structure of a nearby charge. Last, at +3 and +1, 32 in PBEsol began with two of the host's O atoms joined, which led to a lower state at a charge of +1. That stage, with its finds carried to nearby charges, lowered the first supercell's own state by 0.49 eV at +1. Since the first supercell's size can decide between close structures, one more of them, at a charge of +3, was relaxed in r²SCAN in a larger one too. No clearly lower state came of that.", "Only the nearest neighbours are listed, so longer bonds may be left out.", "Every value leaves out spin–orbit coupling, which in r²SCAN narrows the host's gap by 0.12 eV (3%).", "The host was relaxed with its symmetry kept. On a coarser k-mesh that both codes took, VASP's gap with the supercell's PAW files differs from our DFT code's in HSE06 by −0.098 eV (−1.8%), and in DD-RSH-CAM by −0.198 eV (−3.0%). The conduction-band bottom is set by our DFT code's gap, so depths below it from VASP's cells would change by as much against VASP's own.", "DD-RSH-CAM's share of exact exchange comes from the electronic permittivity in r²SCAN, and wasn't made self-consistent. Fitted to the screening in the random-phase approximation on r²SCAN's bands, its inverse range is 1.42 Å⁻¹.", "The search can still miss a lower structure. In 91 settled defects of a random sample, twelve further random starting structures at each charge that they held lowered the least energy at some Fermi level by over 0.1 eV in 11, in r²SCAN's first supercell. The median of those falls was 0.4 eV (17% of the gap), and the largest 1.9 eV. Counting unstable charges too, 27 of 424 states fell by over 0.1 eV. This record's values include no such further random structures.", "At a charge of +1, the search's last stage replaced its earlier state, for a gain of under 0.5 eV. That earlier state could still be the lower in a larger supercell or a hybrid.", "To scale any error here, 0.1 eV is 1.8% of this crystal's gap in HSE06. The tests and other runs of ours that the methods' notes cite mostly used earlier builds of the programs."], "on r²SCAN": ["Aligned by the mean electrostatic potential, HSE06's valence-band top lies 0.72 eV below r²SCAN's, and its conduction-band bottom 0.38 eV above r²SCAN's, whose gap is 4.33 eV with the supercell's settings. Unless it is said below, a deep level stays put while those edges move, so its depth changes by that edge's shift.", "With r²SCAN, VASP also relaxed the states that are stable or nearly so in a larger supercell, of 190 atoms whose images lie 13.7 Å apart, and corrected them likewise. That changed their energies by −0.03 eV at +3, +0.03 eV at +2, −0.08 eV at +1, −0.02 eV at 0 with the hole trapped and −0.01 eV at −1. The results include those changes, while the structures and the relaxation that follows a capture are the first cell's. Any other charge takes the change of the nearest one that was repeated without a trapped carrier. Counting from the valence-band top, the first cell alone gave (+3/0) unsettled at 0.77 eV; (0/−1) at 1.19 eV. Not all of that is settled.", "The level (+1/0) isn't settled, since if the localised hole comes out too deep, it comes out too near the valence band. The crossing (+1/−1) doesn't depend on that, and lies 0.99 eV above the valence-band top. At the level (0/−1) the hole is localised on a single O (one with 2 Li, 1 Sn and 1 Ta neighbours). Its energy is taken from the orbital that it empties, in the distorted cell with that orbital filled, since r²SCAN would spread it out, and moves with the valence-band top from r²SCAN to HSE06.", "At a charge of −1, it has 6 O at 2.01 to 2.09 Å, where Ta had 6 O at 1.91 to 2.07 Å. At a charge of +3, it has 5 O at 1.94 to 2.10 Å, where Ta had 6 O at 1.91 to 2.07 Å (of which 1 O is now 2.64 Å away), and lies 0.3 Å off the site, and one O atom has moved 1.6 Å off its site, and two O have formed a bond of 1.46 Å. At a charge of 0 the defect has the localised hole. 80% of its orbital is on one O. The O's 2 bonds to Li, of 1.96 to 2.23 Å, lengthen by between 0.03 and 0.38 Å, its bond to Ta, of 1.98 Å, lengthens by 0.23 Å, and its bond to Sn, of 2.02 Å, lengthens by 0.07 Å. The O moves 0.22 Å relative to those neighbours.", "At a charge of 0 the defect can capture an electron from the conduction-band bottom, which frees 4.24 eV. The atoms then move, by 2.9 amu^½ Å in mass-weighted distance, and give 1.38 eV to phonons, so the emission peaks at 2.85 eV. Of that relaxation, 0.40 eV is the correction for the cell's size, mostly for the ions' polarisation beyond it. The motion and its forces are only those within the cell. By the forces that set off that motion, the phonons' mean energy is 54 meV, and so the Huang–Rhys factor is 25. That makes the band 0.65 eV wide at half its height in the cold, and 0.73 eV at 300 K. The two states' parabolas cross 1.5 eV up, which is the classical barrier to capture without light. Any error in HSE06's gap passes into these energies. Stiff modes rule the phonons' mean energy, so the Huang–Rhys factor is a lower bound. In our tests of an earlier version of this method in GaN, emission peaks were 0.15 to 0.9 eV too low, or 4 to 26% of its gap.", "At a charge of +3, some of the holes are in a bond between the host's own O atoms. In r²SCAN the lowest such bond that we found in the perfect crystal, calculated likewise, has its own level (+2/0) 0.78 eV above the valence-band top. The defect's state in r²SCAN lies about as low as it would with such holes in such bonds far away, so they are taken as the host's, and that method counts no charge from +3 up. By this method a hole also traps itself in the perfect crystal, by 0.79 eV, so no more than the rest of its depth binds it to the defect. Whether a charge more positive than +1 is stable isn't known, since that turns on an energy that this method can't give.", "These numbers aren't settled, and are only for information. With the Fermi level at the valence-band top, the formation energy came out at −0.46 eV at a charge of +3 and 0.66 eV at +2. Counted from the valence-band top, the runs put the level (+3/+1) at 0.77 eV and the level (+1/0) at 0.78 eV.", "O₂ is taken as no richer than at 1000 K and 1 bar, and all else is at 0 K. With the Fermi level less than 2.38 eV below the conduction-band bottom its energy is below zero, so it would form until it had pushed the Fermi level back.", "The charge 0 is stable by only 0.21 eV, which is within this method's error, so it may not be stable at all. In such a compound of Ta, HSE06's gap may be too wide as well as too narrow, and the levels' depths err with it. The edges' error also passes into the formation energies of charged states, and of those with a shallow or localised carrier.", "The chemical potentials rest on energies at 0 K in r²SCAN, by our DFT code, of the elements, the host and any competing phases, each relaxed within its symmetry and searched for lower magnetic states in small cells. Those phases were picked from lists of known and predicted crystals by earlier calculations and learned potentials' estimates, so one may have been missed. Unmeasured cells that seem to be only the host with a little of the guest weren't counted.", "Between the charges +3 and +1 this Sn's Bader charge changes by only 0.03 e, so the carriers that make that difference probably lie mostly on the host's atoms.", "Between the charges +1 and −1 this Sn's Bader charge changes by only 0.02 e, so the carriers that make that difference probably lie mostly on the host's atoms.", "This Sn has no valence electron left to give once the defect's charge is −1, so at +1 and +3 the further holes are on the host's atoms."], "on HSE06": ["Our DFT code then relaxed the perfect cell and six of the defect's structures in HSE06, on the same lattice. The perfect cell's atoms moved by up to 0.02 Å, which gained 0.08 eV, and the defect's structures were given the same moves beforehand. The valence-band top and the gap of 5.43 eV are HSE06's by our DFT code for the crystal's own cell, whose atoms were relaxed likewise, but on a k-mesh and with its symmetry kept. That narrowed the gap by 0.01 eV.", "At each structure's end our DFT code searched for a lower electronic state, with the net spin free. The atoms were held in that search, so it can miss a state that is lower only once they have moved. For the states that count it found none more than 0.03 eV lower.", "With r²SCAN, VASP also relaxed the states that are stable or nearly so in a larger supercell, of 190 atoms whose images lie 13.7 Å apart, and corrected them likewise. That changed their energies by −0.03 eV at +3, +0.03 eV at +2, −0.08 eV at +1, −0.02 eV at 0 and −0.01 eV at −1. HSE06 wasn't run in that cell, and its energies at those charges are given the same changes. Any other charge takes the change of the nearest one that was repeated without a trapped carrier. Where its own hole is spread and not trapped, that state takes the change of the one without it.", "As the Fermi level rises through the gap, the defect's charge goes from +3 to +1, then −1. (+3/+1) lies 1.01 eV above the valence-band top and 4.42 eV below the conduction-band bottom. It takes more than one electron at once (negative U), and there the charge +2 lies 0.40 eV higher. (+1/−1) lies 1.11 eV above the valence-band top and 4.32 eV below the conduction-band bottom. It takes more than one electron at once (negative U), and there the charge 0 lies 0.22 eV higher.", "Counting from the valence-band top, the study from r²SCAN's energies, in HSE06's gap of 5.44 eV on r²SCAN's structure, has (+3/+1) at 0.77 eV; (+1/0) unsettled at 0.78 eV; (0/−1) at 1.20 eV. That study's energy at a charge of 0 isn't plain r²SCAN's, whose self-interaction tends to spread a carrier. The trapped hole's energy is taken from its orbital, as calculated in the same structure without that carrier. Not all of that study's levels are settled.", "At a charge of −1, it has 6 O at 2.01 to 2.08 Å, where Ta had 6 O at 1.90 to 2.07 Å.", "The defect's own relaxation in HSE06 gained 0.08 eV at +3, 0.13 eV at +2, 0.05 eV at +1, 0.02 eV at 0 and 0.01 eV at −1. With self-interaction taken out, the study in r²SCAN traps a hole 1.20 eV from the valence-band top, at a charge of 0. Methods can differ by half an eV or more on such a carrier, even on one structure.", "The following capture's numbers are only for information, and aren't settled, since one of its two states isn't counted as stable. At a charge of 0 the defect can capture an electron from the conduction-band bottom, which frees 4.54 eV. The atoms then move, by 3.0 amu^½ Å in mass-weighted distance, and give 1.52 eV to phonons, so the emission peaks at 3.02 eV. Of that relaxation, 0.41 eV is the correction for the cell's size, mostly for the ions' polarisation beyond it. The motion and its forces are only those within the cell. By the forces that set off that motion, the phonons' mean energy is 54 meV, and so the Huang–Rhys factor is 28. That makes the band 0.67 eV wide at half its height in the cold, and 0.76 eV at 300 K. The two states' parabolas cross 1.5 eV up, which is the classical barrier to capture without light. Any error in HSE06's gap passes into these energies. This capture is at the level (0/−1), 0.89 eV above the valence-band top and 4.54 eV below the conduction-band bottom. That isn't among the levels above, since the state at a charge of 0 misses being stable by 0.22 eV where it comes nearest. In that state, with one unpaired electron and 82% of the atoms' spin on one O, it has 6 O at 2.00 to 2.13 Å, where Ta had 6 O at 1.90 to 2.07 Å.", "In the study in r²SCAN, the last hole at a charge of +3 is bound hardly more deeply, if at all, than one that traps itself in the perfect crystal, which gains 0.79 eV with its self-interaction avoided. So it may belong or pass to the host, and that charge may not be stable. In such a compound of Ta, HSE06's gap may be too wide as well as too narrow, and the levels' depths err with it.", "The search didn't go past a charge of +3, at which two O are bonded to each other. Such a state can often take a further hole, so a higher charge may be stable.", "At a charge of +3, some of the holes are in a bond between the host's own O atoms. In HSE06 the lowest such bond that we found in the perfect crystal, calculated likewise, has its own level (+2/0) 0.88 eV above the valence-band top. To move two of the defect's holes into one far away would cost 0.26 eV at +3. The perfect crystal wasn't tried with several such bonds, which may attract each other, so a level at which a second one forms may still be the host's.", "This Sn has no valence electron left to give once the defect's charge is −1, so at +1 and +3 the further holes are on the host's atoms."], "on DD-RSH-CAM": ["Our DFT code then relaxed the perfect cell and six of the defect's structures in DD-RSH-CAM, on the same lattice. The perfect cell's atoms moved by up to 0.04 Å, which gained 0.30 eV, and the defect's structures were given the same moves beforehand. The valence-band top and the gap of 6.54 eV are DD-RSH-CAM's by our DFT code for the crystal's own cell, whose atoms were relaxed likewise, but on a k-mesh and with its symmetry kept. That narrowed the gap by 0.01 eV. DD-RSH-CAM's share of exact exchange falls from 100% at short range to 22% at long range, which is the inverse of the crystal's electronic permittivity, and is half way between at 0.3 Å. Where a band edge is made of d levels whose shell isn't full, DD-RSH-CAM's gap can be far too wide: by 1 to 3 eV in the monoxides from MnO to NiO (Liu et al., 2020, J. Phys.: Condens. Matter 32, 015502). In our tests it is 0.7 eV too wide in TiO₂, whose shell is empty, and in LiCoO₂, whose cobalt has no moment, it is 6.5 eV where HSE06 gives 4.2.", "At each structure's end our DFT code searched for a lower electronic state, with the net spin free. The atoms were held in that search, so it can miss a state that is lower only once they have moved. For the states that count it found none more than 0.03 eV lower.", "With r²SCAN, VASP also relaxed the states that are stable or nearly so in a larger supercell, of 190 atoms whose images lie 13.7 Å apart, and corrected them likewise. That changed their energies by −0.03 eV at +3, +0.03 eV at +2, −0.08 eV at +1, −0.02 eV at 0 and −0.01 eV at −1. DD-RSH-CAM wasn't run in that cell, and its energies at those charges are given the same changes. Any other charge takes the change of the nearest one that was repeated without a trapped carrier. Where its own hole is spread and not trapped, that state takes the change of the one without it.", "As the Fermi level rises through the gap, the defect's charge goes from +3 to 0, then −1. (+3/0) lies 1.87 eV above the valence-band top and 4.67 eV below the conduction-band bottom.", "Counting from the valence-band top, the study from r²SCAN's energies, in HSE06's gap of 5.4 eV, has (+3/+1) at 0.77 eV; (+1/0) unsettled at 0.78 eV; (0/−1) at 1.20 eV. That puts (+3/+1) 4.67 eV and (0/−1) 4.24 eV below HSE06's conduction-band bottom. That study's energy at a charge of 0 isn't plain r²SCAN's, whose self-interaction tends to spread a carrier. The trapped hole's energy is taken from its orbital, as calculated in the same structure without that carrier. Not all of that study's levels are settled.", "At a charge of −1, it has 6 O at 2.00 to 2.07 Å, where Ta had 6 O at 1.90 to 2.07 Å. At a charge of +3, it has 5 O at 1.91 to 2.10 Å, where Ta had 6 O at 1.90 to 2.07 Å (of which 1 O is now 2.66 Å away), and lies 0.3 Å off the site, and one O atom has moved 1.6 Å off its site, and two O have formed a bond of 1.40 Å.", "At a charge of +1 it can rearrange, but the best such structure that was found misses being stable by 0.05 eV where it comes nearest: it has 6 O at 1.98 to 2.27 Å, where Ta had 6 O at 1.90 to 2.07 Å, and 2 O atoms have moved 0.7 to 0.9 Å off their sites, and two O have formed a bond of 1.45 Å.", "The defect's own relaxation in DD-RSH-CAM gained 0.19 eV at +3, 0.23 eV at +2, 0.12 eV at +1, 0.04 eV at 0 and 0.01 eV at −1. With self-interaction taken out, the study in r²SCAN traps a hole 1.20 eV from the valence-band top, at a charge of 0. Methods can differ by half an eV or more on such a carrier, even on one structure.", "At a charge of 0 the defect can capture an electron from the conduction-band bottom, which frees 4.62 eV. The atoms then move, by 3.2 amu^½ Å in mass-weighted distance, and give 1.69 eV to phonons, so the emission peaks at 2.93 eV. Of that relaxation, 0.42 eV is the correction for the cell's size, mostly for the ions' polarisation beyond it. The motion and its forces are only those within the cell. By the forces that set off that motion, the phonons' mean energy is 54 meV, and so the Huang–Rhys factor is 31. That makes the band 0.71 eV wide at half its height in the cold, and 0.81 eV at 300 K. The two states' parabolas cross 1.3 eV up, which is the classical barrier to capture without light. Any error in DD-RSH-CAM's gap passes into these energies. Stiff modes rule the phonons' mean energy, so the Huang–Rhys factor is a lower bound. This hybrid's light, as it's calculated here, wasn't checked against measurement.", "In the study in r²SCAN, the last hole at a charge of +3 is bound hardly more deeply, if at all, than one that traps itself in the perfect crystal, which gains 0.79 eV with its self-interaction avoided. So it may belong or pass to the host, and that charge may not be stable.", "The search can miss holes that are trapped on separate anions, and the hybrid was given a further start for them only where its notes say so, on one choice of atoms. So a state with several holes may lie lower than any here, by some tenths of an eV or more, which would move or add levels on the valence band's side.", "At a charge of +3, some of the holes are in a bond between the host's own O atoms. In DD-RSH-CAM the lowest such bond that we found in the perfect crystal, calculated likewise, has its own level (+2/0) 1.66 eV above the valence-band top. To move two of the defect's holes into one far away would cost 0.48 eV at +3. The perfect crystal wasn't tried with several such bonds, which may attract each other, so a level at which a second one forms may still be the host's.", "This Sn has no valence electron left to give once the defect's charge is −1, so at +3 the further holes are on the host's atoms."]}, "run_times": ["HSE06 single point, with a search for lower states, in our DFT code, 2 runs (80 atoms): 167 to 482 s each on 8 vCPUs (AMD EPYC).", "HSE06 relaxation, with a search for lower states, in our DFT code, 7 runs (80 atoms): 239 to 4,345 s each on 8 vCPUs (AMD EPYC, Intel Xeon).", "HSE06 band edges of the host in our DFT code (10 atoms): 16 s on 16 vCPUs (AMD EPYC).", "HSE06 relaxation of the host's own cell in our DFT code (10 atoms): 72 s on 8 vCPUs (Intel Xeon).", "HSE06 band edges of the host in our DFT code (10 atoms): 183 s on 8 vCPUs (Intel Xeon).", "DD-RSH-CAM single point, with a search for lower states, in our DFT code, 2 runs (80 atoms): 214 to 613 s each on 8 vCPUs (AMD EPYC).", "DD-RSH-CAM relaxation, with a search for lower states, in our DFT code, 7 runs (80 atoms): 610 to 5,299 s each on 8 vCPUs (AMD EPYC, Intel Xeon).", "DD-RSH-CAM band edges of the host in our DFT code (10 atoms): 32 s on 16 vCPUs (AMD EPYC).", "DD-RSH-CAM relaxation of the host's own cell in our DFT code (10 atoms): 115 s on 8 vCPUs (AMD EPYC).", "DD-RSH-CAM band edges of the host in our DFT code (10 atoms): 120 s on 8 vCPUs (AMD EPYC).", "HSE06 single point of a reference in our DFT code, 2 runs (1 to 2 atoms): 22 to 27 s each on 8 vCPUs (AMD EPYC).", "r²SCAN single point, with a search for lower states, in our DFT code, 5 runs (80 atoms): 51 to 200 s each on 8 vCPUs (AMD EPYC, Intel Xeon).", "r²SCAN single point of a reference in our DFT code, 2 runs (1 to 2 atoms): 3 to 4 s each on 8 vCPUs (AMD EPYC).", "G₀W₀ of the host in our DFT code (10 atoms): 7 s on 16 vCPUs (AMD EPYC).", "G₀W₀ of a doped supercell in our DFT code, 2 runs (80 atoms): 62 to 145 s each on 16 vCPUs (AMD EPYC, Intel Xeon)."]}